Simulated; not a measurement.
{"formula": "KGd2CuMo4O16", "space_group": "C2/c", "property": "relaxed structure and formation energy", "method": {"name": "r²SCAN", "program": "dft", "known_error": "On oxides and halides in our tests, it missed measured formation enthalpies by 0.07 eV per atom and volumes by 1% on average. Its competing phases and elements may have used any of our builds. Put on one zero, their energies agreed within 0.13 meV per atom in nine of ten, but about one magnetic run in fifty ended in another state."}, "notes": ["The hull is built from a list of measured and predicted phases of these elements, in the same method. Most of those were relaxed by a learned potential and then loosely by DFT, which in a few left the potential's cell as it was.", "In our tests the cohesive energies of 22 transition metals missed by 0.4 eV per atom on average, and a compound carries its elements' errors in proportion.", "A label such as Mo1 counts that element's sites, in the structure's order.", "Our list of phases has no other structure of this formula, so none was compared.", "r²SCAN binds monovalent Cu in oxides too weakly against divalent Cu and the metal, by about 0.1 eV for each Cu atom in our test against measurement. So it makes Cu₂O unstable against CuO and Cu, though the real one is stable.", "The gap in r²SCAN is typically 20 to 30% too narrow, by our tests.", "r²SCAN can choose the wrong magnetic order, or give one to a crystal that really has none."], "caution": "Some of these results are doubtful; see the notes after them.", "values": {"formation_energy_eV_per_atom": -2.473, "energy_above_hull_meV_per_atom": 0, "cohesive_energy_eV_per_atom": 5.84, "band_gap_eV": 1.17, "gap_is_direct": true, "least_direct_gap_eV": 1.17, "density_g_per_cm3": 5.42, "volume_Å3_per_atom": 13.49, "magnetic_order": "antiferromagnetic", "kind_of_order_is_decided_in_this_method": false, "net_moment_μB_per_formula_unit": 0.0, "dimensions_of_bonding": 3, "is_polar": false, "nearest_neighbours_Å": {"Mo–O": 1.74, "Cu–O": 2.01, "Gd–O": 2.31, "K–O": 2.69}, "neighbours": {"K": "10 O (4 at 2.69 and 6 at 3.06 to 3.14 Å)", "Gd": "8 O at 2.31 to 2.51 Å [GdO₈ triangular dodecahedron]", "Cu": "6 O (2 at 2.01, 2 at 2.03 and 2 at 2.64 Å)", "Mo1 and Mo2": "4 O at 1.74 to 1.84 Å [MoO₄ tetrahedron, angles 104 to 120°]", "O1": "1 Mo at 1.75 Å, 1 Cu at 2.01 Å (Mo–O–Cu 134°) and 1 K at 3.06 Å", "O2": "1 Mo at 1.74 Å, 1 Cu at 2.64 Å and 1 K at 2.69 Å", "O3, O4 and O7": "1 Mo at 1.82 to 1.84 Å and 2 Gd at 2.37 to 2.51 Å", "O5 and O8": "1 Mo at 1.76 to 1.79 Å, 1 Gd at 2.31 to 2.40 Å and 1 K at 3.11 to 3.14 Å", "O6": "1 Mo at 1.76 Å, 1 Cu at 2.03 Å (Mo–O–Cu 119°) and 1 K at 2.69 Å"}, "shortest_distances_of_other_pairs_Å": {"Cu–Mo": 3.27, "K–Cu": 3.55, "Gd–Mo": 3.62, "Mo–Mo": 3.7, "Gd–Gd": 3.87}, "lowest_mixture_of_other_formulas": [{"formula": "KGdMo2O8", "space_group": "Pbcn", "share_of_atoms": 0.5, "formation_energy_eV_per_atom": -2.616, "structure_is_from": "the Materials Project"}, {"formula": "Gd2Mo3O12", "space_group": "C2/c", "share_of_atoms": 0.354, "formation_energy_eV_per_atom": -2.701, "structure_is_from": "the Materials Project"}, {"formula": "CuMoO4", "space_group": "P-1", "share_of_atoms": 0.125, "formation_energy_eV_per_atom": -1.65, "structure_is_from": "the Materials Project"}, {"formula": "Cu", "share_of_atoms": 0.021}], "energy_above_that_mixture_meV_per_atom": -1}, "measured": ["Measured at an unlisted temperature: a = 5.278 Å, b = 12.660 Å, c = 19.600 Å and β = 92.76° (Zeitschrift für Naturforschung B 50, 1794, 1995; COD 2002722). The relaxed volume is 1.0% smaller. In the measured cell, the relaxed fractional coordinates put every atom within 0.10 Å of its measured place. One Cu atom's 4 nearest O in the measured crystal lie at a mean of 2.09 Å, and in the relaxed one the same atoms lie at a mean of 2.02 Å. Either the calculation or the measurement may be at fault, since published coordinates are often much less sure than the cell.", "Measured: volume 13.63 Å³/atom (diffraction)."], "structure": {"cell": {"a": 5.269, "b": 12.674, "c": 19.434, "beta": 93.38}, "sites": [["K", "4e", 0, 0.0319, 0.25], ["Gd", "8f", 0.0006, 0.1467, 0.4674], ["Cu", "4e", 0, 0.3118, 0.25], ["Mo", "8f", 0.0105, 0.2558, 0.6484], ["Mo", "8f", 0.018, 0.4388, 0.0929], ["O", "8f", 0.1053, 0.41, 0.3277], ["O", "8f", 0.1261, 0.1372, 0.8283], ["O", "8f", 0.1584, 0.3327, 0.043], ["O", "8f", 0.1767, 0.2385, 0.5685], ["O", "8f", 0.2261, 0.4528, 0.6025], ["O", "8f", 0.2323, 0.2932, 0.715], ["O", "8f", 0.2432, 0.0197, 0.5385], ["O", "8f", 0.2441, 0.3473, 0.8671]], "relaxed_in": "r²SCAN", "before_relaxation": {"source": "a measured one from the Crystallography Open Database", "space_group": "C2/c", "cell": {"a": 5.278, "b": 12.66, "c": 19.6, "beta": 92.76}, "sites": [["K", "4e", 0, 0.0299, 0.25], ["Gd", "8f", 0.001, 0.1475, 0.4678], ["Cu", "4e", 0, 0.308, 0.25], ["Mo", "8f", 0.0088, 0.2584, 0.6482], ["Mo", "8f", 0.0124, 0.4387, 0.0912], ["O", "8f", 0.1074, 0.4095, 0.3309], ["O", "8f", 0.1197, 0.1396, 0.8271], ["O", "8f", 0.1568, 0.3316, 0.0426], ["O", "8f", 0.175, 0.2378, 0.568], ["O", "8f", 0.2241, 0.4539, 0.6012], ["O", "8f", 0.2268, 0.2984, 0.7121], ["O", "8f", 0.2396, 0.0204, 0.5384], ["O", "8f", 0.249, 0.3468, 0.8675]]}}, "notes_on_the_results": {"notes": ["DFT reaches this structure both by itself and after a learned potential has taken the relaxation's first steps. No distortion of lower symmetry was looked for, except any that an order of spins or orbitals brings, so the crystal may be unstable against one.", "The lowest orders that were compared lie within 1 meV per magnetic atom of each other, so in this method the crystal would order only below about 10 K, if at all, unless other pairs of spins couple more strongly.", "Through its 8 O, Gd shares edges with 3 Gd, and corners with 8 Mo. Through its 6 O, Cu shares corners with 6 Mo. Through its 4 O, Mo1 shares corners with 3 Gd and 2 Cu. Through its 4 O, Mo2 shares corners with 5 Gd and 1 Cu. That count leaves out K.", "The formation energy is relative to bcc K, ferromagnetic hcp Gd, fcc Cu, bcc Mo and O₂ molecules.", "The relaxed crystal is itself among the listed phases, one from the Materials Project, and the Materials Project or the COD lists a sample in its space group.", "The magnetic order is undecided, since the lowest states are too close to rank with confidence.", "The band gap is direct, at Γ."]}, "run_times": {"relaxation_and_ground_state": ["The learned potential PET-OMat, first guess at the structure, which DFT may not use (48 atoms): 16 s on 4 vCPUs (AMD EPYC).", "r²SCAN single point, 22 runs (spin-polarised): from 14 s (48 atoms, 20 k-points, light settings) to 2.2 min (48 atoms, 75 k-points) on 16 vCPUs (AMD EPYC), summing to 15 min.", "r²SCAN relaxation, 2 runs (48 atoms, spin-polarised): 34 s (12 k-points, 5 steps) and 48 s (24 k-points, 7 steps) on 16 vCPUs (AMD EPYC).", "r²SCAN single point with band energies, 2 runs (48 atoms, 75 k-points, spin-polarised): 83 s (bands at 5 k-points) and 2.7 min (bands at 49 k-points) on 16 vCPUs (AMD EPYC).", "Together these used 5.4 vCPU-hours."]}}